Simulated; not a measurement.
{"formula": "AgZrF6", "space_group": "P-1", "property": "effective masses", "method": {"name": "r²SCAN without spin–orbit coupling or phonons, as the bare bands' conductivity masses, averaged over each edge's carriers at 300 K", "program": "The DFT code and BoltzTraP2 26.3.1"}, "notes": ["A carrier's mass is the harmonic mean over directions.", "The distance to the next band is the least at one k-point, among the states within 0.1 eV of the edge.", "The moments are held in their order, which a real crystal may have lost at 300 K. Another order, even of nearly the same energy, can halve or double a heavy mass.", "Values are capped at 50 mₑ. A heavier mass is only rough, and the interpolation's noise can make it far too light.", "The remaining notes are on the crystal's structure and ground state.", "r²SCAN can choose the wrong magnetic order, or give one to a crystal that really has none."], "caution": "Some of these results are doubtful; see the notes after them.", "values": {"electron_mass_mₑ": 27, "electron_masses_by_direction_mₑ": {"at 6° from c": 13, "at 7° from a": 29, "normal to the ac plane": "over 50"}, "electron_density_of_states_mass_mₑ": 19, "effective_density_of_conduction_states_at_300_K_per_cm3": 2e+21, "distance_to_the_next_conduction_band_of_its_spin_eV": 4.59, "hole_mass_mₑ": 11, "hole_masses_by_direction_mₑ": {"at 14° from the normal to the ac plane": 5.2, "at 16° from c": 19, "at 14° from [11−1]": 26}, "hole_density_of_states_mass_mₑ": 11, "effective_density_of_valence_states_at_300_K_per_cm3": 9.2e+20, "distance_to_the_next_valence_band_of_its_spin_eV": 0.32}, "structure": {"cell": {"a": 5.294, "b": 5.248, "c": 5.757, "alpha": 64.97, "beta": 88.95, "gamma": 61.38}, "sites": [["Ag", "1a", 0, 0, 0], ["Zr", "1f", 0.5, 0, 0.5], ["F", "2i", 0.139, 0.1198, 0.2611], ["F", "2i", 0.2415, 0.1522, 0.7366], ["F", "2i", 0.4237, 0.4489, 0.2774]], "relaxed_in": "r²SCAN", "starting_structure": "a calculated one from the Alexandria database"}, "ground_state": {"method": "r²SCAN", "program": "dft", "energy_above_hull_meV_per_atom": 70, "magnetic_order": "antiferromagnetic"}, "notes_on_the_results": {"notes": ["Electrons: 12.8 mₑ at 6° from c, 29.3 at 7° from a and 3000 normal to the ac plane, with a harmonic mean of 26.6. Their density-of-states mass, with all bands and valleys, is 18.8 mₑ. At the edge's own wavevector, the next band of its spin lies 4.83 eV higher. Among the states within 0.1 eV of the edge, that vertical distance falls to about 4.59 eV.", "The gap of these bands, 1.02 eV, is well under HSE06's, 2.95, so their edges may be other states than the real ones, or have other shapes.", "The magnetic cell is twice as large as the crystal's primitive cell. That folds the bands, so the next band can be the same one, brought from another wavevector.", "The remaining notes are on the crystal's structure and ground state.", "Learned potentials relaxed some other structures of this formula and put them higher, and DFT didn't calculate them, so one may still be lower.", "Without a U, the gap in r²SCAN of a compound with moments on an open d shell can be several times too narrow."], "on_the_method": {"known_error": "We have no test on magnets or on bands as narrow as its electrons' and holes', whose masses depend strongly on the functional, and whose real carriers often hop as small polarons."}}, "run_times": {"this_property": ["r²SCAN single point with band energies, 5 runs (16 atoms, 168 k-points, spin-polarised): from 19 s (bands at 33 k-points) to 44 s (bands at 320 k-points) on 16 vCPUs (AMD EPYC), summing to 2.7 min.", "BoltzTraP2, band interpolation and Boltzmann transport (16 atoms, 8 bands, 417 irreducible k-points): 7 s on 4 vCPUs (AMD EPYC).", "Together these used 43 vCPU-minutes."]}}